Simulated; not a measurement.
{"formula": "Cu2ZrTe3", "space_group": "P2_1/m", "property": "optical response and colour of a metal", "method": {"name": "r²SCAN+rVV10", "program": "dft", "known_error": "In our tests on 21 metals, its reflectance near 633 nm missed the measured one by 4 percentage points in the median, but by 19 to 28 in copper, TiN and AuAl₂, and in an earlier test by 38 in VN."}, "notes": ["The spectrum is that of independent particles, without local fields or spin–orbit coupling. The free electrons' damping isn't calculated, but taken as 0.1 eV. The transitions between bands are smeared by 0.1 eV, and their lifetimes, which would smooth peaks and dips, are left out.", "A reflectance is a flat surface's at normal incidence, and the colour is that of its mirror reflection in daylight. They and ε are means over polarisations. The film is free-standing and has that mean ε, and the sunlight is AM1.5G. The sphere is far smaller than the wavelength, and a value for a range is a mean over photon energy.", "r²SCAN+rVV10 puts the filled d bands of Cu too high, so any transitions from them begin too low, in a true metal by some tenths of an eV. Local fields would change ε most for light polarised perpendicular to its layers.", "The remaining notes are on the crystal's structure and ground state.", "r²SCAN+rVV10 puts Cu's and Ag's filled d levels too high, so such a compound's gap is typically 0.6 to 1.1 eV too narrow, and can close."], "caution": "Some of these results are doubtful; see the notes after them.", "structure": {"cell": {"a": 7.605, "b": 3.981, "c": 10.624, "beta": 104.85}, "sites": [["Cu", "2e", 0.042, 0.25, 0.4301], ["Cu", "2e", 0.5816, 0.25, 0.0864], ["Zr", "2e", 0.2344, 0.25, 0.7052], ["Te", "2e", 0.5922, 0.25, 0.8396], ["Te", "2e", 0.7264, 0.25, 0.4976], ["Te", "2e", 0.9388, 0.25, 0.1724]], "relaxed_in": "r²SCAN+rVV10", "starting_structure": "a calculated one from the Alexandria database"}, "values": {"unscreened_plasma_energy_of_free_electrons_eV": null, "polarisation_of_plasmon_and_onset": "none, as they are those of the mean ε", "lowest_plasmon_eV": null, "interband_onset_eV": null, "reflectance_percent": {"450 nm": 39, "550 nm": 39, "633 nm": 38, "650 nm": 37}, "permittivity_at_633_nm": {"ε1": 14, "ε2": 8.8}, "interband_ε2": {"0.5 eV": 8.2, "0.75 eV": 7.6, "1 eV": 3.5, "1.25 eV": 3.9, "1.5 eV": 5.0, "2 eV": 9.2, "3 eV": 13, "5 eV": 8.7}, "colour_CIELAB": {"L*": 69, "a*": -2, "b*": -1, "C*": 2}, "sunlight_absorbed_by_an_opaque_piece_percent": 63, "daylight_through_a_10_nm_film_percent": 34, "width_of_hyperbolic_range_eV": 0.0, "absorption_of_a_small_sphere_in_water_um2_per_um3": {"400 to 700 nm": 8.6, "700 to 1350 nm": 2.5}, "mean_interband_ε2_from_800_to_2500_nm": 5.3}, "ground_state": {"method": "r²SCAN+rVV10", "program": "dft", "energy_above_hull_meV_per_atom": 23, "magnetic_order": "none"}, "notes_on_the_results": {"notes": ["In this method it is a semimetal, whose few free carriers depend on how the Fermi level is smeared. Their plasma energy comes out about 0.2 eV (0.4 along b, 0.1 at 17° from c and 0.1 at 32° from a), which is too rough to count as a value, and the plasmon gets none either.", "Up to 8 eV, the mean ε₂ of the transitions between bands has local peaks of 13 at 2.5 eV and 9.1 at 5.1 eV. It is already over 1 at 0.3 eV, the lowest energy that is looked at, so no onset is given.", "At 633 nm, by axis, ε is 11 + 7.2i along b, 12 + 4.5i at 30° from c and 21 + 15i at 45° from a. Depending on the polarisation, the reflectance runs from 32 to 47%, a contrast of 14 points by the unrounded values.", "The absorption of a small sphere of it in water has no strong, clear peak between 0.5 and 5 eV, but rises to 40 μm² per μm³ by 5 eV. The sphere's plasmon needs ε₁ near −3.5 and a small ε₂.", "From 6.32 eV to 7.61 eV, ε₁ is negative for one polarisation and positive for another, and that is the widest of several such stretches. But to count as hyperbolic it has to be larger in size than ε₂ in both, and no such range is 0.05 eV wide. Within that stretch it comes nearest at 6.56 eV, where ε is −0.92 + 6.2i along b and 0.64 + 5.6i at 27° from c.", "The remaining notes are on the crystal's structure and ground state.", "The crystal lies 23 meV per atom above another structure of this formula, one from the Materials Project in space group C2/m."]}, "run_times": {"this_property": ["r²SCAN+rVV10 single point with independent-particle optics (12 atoms, 192 k-points, 194 bands, k·p interpolation between the k-points): 52 s on 16 vCPUs (AMD EPYC)."]}}